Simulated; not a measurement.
{"formula": "YNi2B2C", "space_group": "I4/mmm", "property": "relaxed structure and ground state", "method": {"name": "vdW-DF2", "program": "VASP 6.6.1", "in_general": "The crystal is relaxed with density functional theory in VASP, a plane-wave PAW code, using vdW-DF2, a nonlocal van der Waals functional, with spin. DFT starts from a learned potential's guess (PET-MAD or PET-OMat) where that lies near the starting structure, and from the starting structure too where the guess goes far. A few collinear magnetic orders are tried wherever a moment survives, and the relaxation keeps the starting symmetry unless such an order lowers it. All this is at 0 K, for perfectly ordered crystals, without zero-point energy, spin–orbit coupling or a Hubbard U. VASP gives the energies, forces and stresses, and our own optimiser moves the atoms and the cell, with the stress corrected for the finite cutoff."}, "values": {"volume_Å3_per_atom": 11.53, "density_g_per_cm3": 5.76, "formation_energy_eV_per_atom": -0.487, "band_gap_eV": 0.0, "magnetic_order": "none"}, "structure": {"cell": {"a": 3.618, "c": 10.567}, "sites": [["Y", "2a", 0, 0, 0], ["Ni", "4d", 0, 0.5, 0.25], ["B", "4e", 0, 0, 0.3596], ["C", "2b", 0, 0, 0.5]], "relaxed_in": "vdW-DF2", "starting_structure": "a calculated one from the Materials Project", "before_relaxation": {"space_group": "I4/mmm", "cell": {"a": 3.549, "c": 10.373}, "sites": [["Y", "2a", 0, 0, 0], ["Ni", "4d", 0, 0.5, 0.25], ["B", "4e", 0, 0, 0.3561], ["C", "2b", 0, 0, 0.5]]}}, "notes_on_the_results": {"notes": ["Relaxed YNi₂B₂C: space group I4/mmm, 6 atoms in the primitive cell, 11.53 Å³ per atom, 5.76 g/cm³", "Neighbours: Y has 4 C at 2.56 Å, 8 B at 2.96 Å, 8 Ni at 3.20 Å and 4 Y at 3.62 Å. Ni has 4 B at 2.15 Å, 4 Ni at 2.56 Å and 4 Y at 3.20 Å [NiB₄ tetrahedron, angles 107 to 115°]. B has 1 C at 1.48 Å and 4 Ni at 2.15 Å. C has 2 B at 1.48 Å (180° apart) and 4 Y at 2.56 Å.", "Formation energy: −0.487 eV per atom, from hcp Y (space group P6_3/mmc), ferromagnetic fcc Ni (space group Fm-3m), α-rhombohedral B (space group R-3m) and graphite (space group P6_3/mmc).", "Magnetism: no moments. No lower state came from starting with parallel or opposed spins.", "Band gap (vdW-DF2): none, so it is a metal. The density of states at the Fermi level, averaged over about 0.1 eV, is 0.66 per eV per atom."]}, "run_times": {"this_calculation": ["VASP, vdW-DF2 single point, 12 runs: from 32 s (6 atoms, 392 k-points, light settings) to 3.5 min (12 atoms, 200 k-points, spin-polarised, light settings) on 16 vCPUs, summing to 19 min.", "The learned potential PET-OMat, finite-difference Hessian to precondition DFT's relaxation, 2 runs (6 atoms): 7 to 12 s each on 4 vCPUs (AMD EPYC).", "VASP, vdW-DF2 relaxation, 2 runs (6 atoms): 2.2 min (256 k-points, 4 steps) and 3.4 min (800 k-points, 3 steps) on 16 vCPUs.", "VASP, vdW-DF2 single point with band energies (6 atoms, 800 k-points, bands at 172 k-points): 1.7 min on 16 vCPUs (AMD EPYC).", "Together these used 6.9 vCPU-hours."]}}